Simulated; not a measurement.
{"series": "recombinative desorption, as the face changes (reaction: CH₃* + H* → CH₄(g); crystal: Ge; cover of the other sites: none; site's atoms: Ge and Sn)", "what_changes": "the face", "about": "These values are gathered from the members' own records, and the series may have further members that aren't given here. A pair of members is compared in the methods that have both. The methods disagree on it if two put it in opposite orders, each by more than any stated margin, and it's otherwise too close to tell if one is within that margin. Signs are counted likewise. A percentage is null where the mean size is within the margin. Agreement between methods doesn't show that they're right.", "quantities": [{"quantity": "the barrier from the lowest earlier minimum on the surface to the saddle, in eV", "methods_and_checks": ["Plane-wave PAW DFT on slabs in the DFT code, with no zero-point terms. A learned potential proposed the structures, r²SCAN+rVV10 converged them, and any other method is a single point on those. This sort of step missed our check against measurements. Against 6 measured barriers to the desorption of H₂ from Si, Ge and diamond, and of HCl and HBr from Ge, with zero-point terms added and the lowest of our mechanisms for each, r²SCAN+rVV10 was off by 0.33 eV on average (15% of their mean size), and too high in 4. On the same structures the error was 0.34 eV (15%) in HSE06-D3(BJ), 0.43 eV (19%) in rev-vdW-DF2, 0.49 eV (21%) in RPBE. Of 8 differences over 0.3 eV between those cases, r²SCAN+rVV10 had the right sign in 8, and was off by 0.63 eV (39%) on average. Most of the references rest on desorption peaks with an assumed prefactor, and are uncertain by about 15%. The largest misses, on diamond, are each for one mechanism. RPBE has no dispersion term, so can put a state that dispersion binds, as it does a large adsorbed molecule, far too high. The methods' agreement is therefore also counted without it."], "members": [{"member": "(001)-2×1, at the two atoms of one dimer (Ge–CH₃ and Sn–H)", "note": "Its own record lists a doubt.", "r²SCAN+rVV10": 1.81, "HSE06-D3(BJ)": 1.84, "rev-vdW-DF2": 1.55, "RPBE": 1.59}, {"member": "(111)-2×2 with adatoms, at an adatom and the nearest rest atom (Ge–CH₃ and Sn–H)", "r²SCAN+rVV10": 2.12, "HSE06-D3(BJ)": 2.28, "rev-vdW-DF2": 1.83, "RPBE": 2.04}], "agreement": {"margin": 0.03, "all methods but RPBE": {"on_each_member's_sign": {"agree": 2, "disagree": 0}, "on_each_pair's_order": {"agree": 1, "disagree": 0}}, "all methods": {"on_each_member's_sign": {"agree": 2, "disagree": 0}, "on_each_pair's_order": {"agree": 1, "disagree": 0}}, "HSE06-D3(BJ) against r²SCAN+rVV10": {"on_each_member's_sign": {"agree": 2, "disagree": 0}, "on_each_pair's_order": {"agree": 1, "disagree": 0}, "mean_difference": 0.095, "mean_absolute_difference_as_percent_of_the_mean_size": 4.8, "mean_absolute_difference_in_changes_between_members_as_percent_of_their_mean_size": 41.9}, "rev-vdW-DF2 against r²SCAN+rVV10": {"on_each_member's_sign": {"agree": 2, "disagree": 0}, "on_each_pair's_order": {"agree": 1, "disagree": 0}, "mean_difference": -0.275, "mean_absolute_difference_as_percent_of_the_mean_size": 14.0, "mean_absolute_difference_in_changes_between_members_as_percent_of_their_mean_size": 9.7}, "RPBE against r²SCAN+rVV10": {"on_each_member's_sign": {"agree": 2, "disagree": 0}, "on_each_pair's_order": {"agree": 1, "disagree": 0}, "mean_difference": -0.15, "mean_absolute_difference_as_percent_of_the_mean_size": 7.6, "mean_absolute_difference_in_changes_between_members_as_percent_of_their_mean_size": 45.2}}}, {"quantity": "the largest rise on the whole way from the reactants to the products, any desorption included, in eV", "methods_and_checks": ["Plane-wave PAW DFT on slabs in the DFT code, with no zero-point terms. A learned potential proposed the structures, r²SCAN+rVV10 converged them, and any other method is a single point on those. This sort of step missed our check against measurements. Against 6 measured barriers to the desorption of H₂ from Si, Ge and diamond, and of HCl and HBr from Ge, with zero-point terms added and the lowest of our mechanisms for each, r²SCAN+rVV10 was off by 0.33 eV on average (15% of their mean size), and too high in 4. On the same structures the error was 0.34 eV (15%) in HSE06-D3(BJ), 0.43 eV (19%) in rev-vdW-DF2, 0.49 eV (21%) in RPBE. Of 8 differences over 0.3 eV between those cases, r²SCAN+rVV10 had the right sign in 8, and was off by 0.63 eV (39%) on average. Most of the references rest on desorption peaks with an assumed prefactor, and are uncertain by about 15%. The largest misses, on diamond, are each for one mechanism. RPBE has no dispersion term, so can put a state that dispersion binds, as it does a large adsorbed molecule, far too high. The methods' agreement is therefore also counted without it."], "members": [{"member": "(001)-2×1, at the two atoms of one dimer (Ge–CH₃ and Sn–H)", "note": "Its own record lists a doubt.", "r²SCAN+rVV10": 1.81, "HSE06-D3(BJ)": 1.84, "rev-vdW-DF2": 1.55, "RPBE": 1.59}, {"member": "(111)-2×2 with adatoms, at an adatom and the nearest rest atom (Ge–CH₃ and Sn–H)", "r²SCAN+rVV10": 2.12, "HSE06-D3(BJ)": 2.28, "rev-vdW-DF2": 1.83, "RPBE": 2.04}], "agreement": {"margin": 0.03, "all methods but RPBE": {"on_each_member's_sign": {"agree": 2, "disagree": 0}, "on_each_pair's_order": {"agree": 1, "disagree": 0}}, "all methods": {"on_each_member's_sign": {"agree": 2, "disagree": 0}, "on_each_pair's_order": {"agree": 1, "disagree": 0}}, "HSE06-D3(BJ) against r²SCAN+rVV10": {"on_each_member's_sign": {"agree": 2, "disagree": 0}, "on_each_pair's_order": {"agree": 1, "disagree": 0}, "mean_difference": 0.095, "mean_absolute_difference_as_percent_of_the_mean_size": 4.8, "mean_absolute_difference_in_changes_between_members_as_percent_of_their_mean_size": 41.9}, "rev-vdW-DF2 against r²SCAN+rVV10": {"on_each_member's_sign": {"agree": 2, "disagree": 0}, "on_each_pair's_order": {"agree": 1, "disagree": 0}, "mean_difference": -0.275, "mean_absolute_difference_as_percent_of_the_mean_size": 14.0, "mean_absolute_difference_in_changes_between_members_as_percent_of_their_mean_size": 9.7}, "RPBE against r²SCAN+rVV10": {"on_each_member's_sign": {"agree": 2, "disagree": 0}, "on_each_pair's_order": {"agree": 1, "disagree": 0}, "mean_difference": -0.15, "mean_absolute_difference_as_percent_of_the_mean_size": 7.6, "mean_absolute_difference_in_changes_between_members_as_percent_of_their_mean_size": 45.2}}}, {"quantity": "the reaction energy, in eV", "methods_and_checks": ["Plane-wave PAW DFT on slabs in the DFT code, with no zero-point terms. A learned potential proposed the structures, r²SCAN+rVV10 converged them, and any other method is a single point on those. This sort of step missed our check against measurements. Against 6 measured barriers to the desorption of H₂ from Si, Ge and diamond, and of HCl and HBr from Ge, with zero-point terms added and the lowest of our mechanisms for each, r²SCAN+rVV10 was off by 0.33 eV on average (15% of their mean size), and too high in 4. On the same structures the error was 0.34 eV (15%) in HSE06-D3(BJ), 0.43 eV (19%) in rev-vdW-DF2, 0.49 eV (21%) in RPBE. Of 8 differences over 0.3 eV between those cases, r²SCAN+rVV10 had the right sign in 8, and was off by 0.63 eV (39%) on average. Most of the references rest on desorption peaks with an assumed prefactor, and are uncertain by about 15%. The largest misses, on diamond, are each for one mechanism. RPBE has no dispersion term, so can put a state that dispersion binds, as it does a large adsorbed molecule, far too high. The methods' agreement is therefore also counted without it."], "members": [{"member": "(001)-2×1, at the two atoms of one dimer (Ge–CH₃ and Sn–H)", "note": "Its own record lists a doubt.", "r²SCAN+rVV10": 0.51, "HSE06-D3(BJ)": 0.49, "rev-vdW-DF2": 0.15, "RPBE": -0.18}, {"member": "(111)-2×2 with adatoms, at an adatom and the nearest rest atom (Ge–CH₃ and Sn–H)", "r²SCAN+rVV10": -0.15, "HSE06-D3(BJ)": -0.07, "rev-vdW-DF2": -0.48, "RPBE": -0.66}], "agreement": {"margin": 0.03, "all methods but RPBE": {"on_each_member's_sign": {"agree": 2, "disagree": 0}, "on_each_pair's_order": {"agree": 1, "disagree": 0}}, "all methods": {"on_each_member's_sign": {"agree": 1, "disagree": 1}, "on_each_pair's_order": {"agree": 1, "disagree": 0}}, "HSE06-D3(BJ) against r²SCAN+rVV10": {"on_each_member's_sign": {"agree": 2, "disagree": 0}, "on_each_pair's_order": {"agree": 1, "disagree": 0}, "mean_difference": 0.03, "mean_absolute_difference_as_percent_of_the_mean_size": 15.2, "mean_absolute_difference_in_changes_between_members_as_percent_of_their_mean_size": 15.2}, "rev-vdW-DF2 against r²SCAN+rVV10": {"on_each_member's_sign": {"agree": 2, "disagree": 0}, "on_each_pair's_order": {"agree": 1, "disagree": 0}, "mean_difference": -0.345, "mean_absolute_difference_as_percent_of_the_mean_size": 104.5, "mean_absolute_difference_in_changes_between_members_as_percent_of_their_mean_size": 4.5}, "RPBE against r²SCAN+rVV10": {"on_each_member's_sign": {"agree": 1, "disagree": 1}, "on_each_pair's_order": {"agree": 1, "disagree": 0}, "mean_difference": -0.6, "mean_absolute_difference_as_percent_of_the_mean_size": 181.8, "mean_absolute_difference_in_changes_between_members_as_percent_of_their_mean_size": 27.3}}}]}